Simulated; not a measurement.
{"formula": "La5GdN6", "space_group": "P1", "property": "electric field gradients and quadrupole couplings", "method": {"name": "r²SCAN", "program": "dft", "known_error": "In our tests on 74 crystals, none a known magnet or with a U, 83 quadrupole couplings lay typically 10% from the measured ones, but small ones can be far off, and in four salts with nearly degenerate d orbitals Fe's Mössbauer splittings were mostly 1.6 to 3 times too large."}, "notes": ["The gradients are for atoms at rest. Vzz is the tensor's principal value of largest size. A coupling is the size of eQVzz/h, for the isotope's tabulated quadrupole moment Q (Stone, IAEA, INDC(NDS)-0833, 2021). A site's number counts its element's sites in the structure's order.", "Spin–orbit coupling is left out, which can move the gradients at and beside Gd. In our tests it moved some heavy elements' by next to nothing, and Bi's in Bi₂Se₃ by over half.", "The gradient at Gd is less sure than the known error says: in our tests on three metals, Gd's was 0.4 to 1.6 times the measured one.", "The gradients are those of the magnetic state, whose order, uneven filling of the orbitals or slight distortion can give a site a gradient or an asymmetry that the structure's symmetry forbids. Where it makes a site's atoms differ, the largest is given. An NQR line leaves out the hyperfine field of that order, which would split it.", "The remaining notes are on the crystal's structure and ground state.", "r²SCAN can choose the wrong magnetic order, or give one to a crystal that really has none."], "caution": "Some of these results are doubtful; see the notes after them.", "values": {"sites": {"La1": {"Vzz_1e21_V_per_m2": 6.58, "asymmetry": 0.76, "isotope": "139La", "quadrupole_coupling_size_MHz": 32.8, "highest_NQR_line_MHz": 6.58}, "La2": {"Vzz_1e21_V_per_m2": 5.66, "asymmetry": 0.25, "isotope": "139La", "quadrupole_coupling_size_MHz": 28.2, "highest_NQR_line_MHz": 6.0}, "La3": {"Vzz_1e21_V_per_m2": 6.12, "asymmetry": 0.29, "isotope": "139La", "quadrupole_coupling_size_MHz": 30.5, "highest_NQR_line_MHz": 6.47}, "La4": {"Vzz_1e21_V_per_m2": 8.43, "asymmetry": 0.52, "isotope": "139La", "quadrupole_coupling_size_MHz": 42.0, "highest_NQR_line_MHz": 8.74}, "La5": {"Vzz_1e21_V_per_m2": -0.99, "asymmetry": 0.88, "isotope": "139La", "quadrupole_coupling_size_MHz": 4.96, "highest_NQR_line_MHz": 0.974}, "Gd": {"Vzz_1e21_V_per_m2": 5.41, "asymmetry": 0.63, "isotope": "155Gd", "quadrupole_coupling_size_MHz": 166, "highest_NQR_line_MHz": 88.3}, "N1": {"Vzz_1e21_V_per_m2": 1.03, "asymmetry": 0.2, "Vzz_axis": "at 70° to its shortest bond (to La)", "isotope": "14N", "quadrupole_coupling_size_MHz": 0.507, "highest_NQR_line_MHz": 0.405}, "N2": {"Vzz_1e21_V_per_m2": 0.74, "asymmetry": 0.3, "Vzz_axis": "at 35° to its shortest bond (to Gd)", "isotope": "14N", "quadrupole_coupling_size_MHz": 0.364, "highest_NQR_line_MHz": 0.3}, "N3": {"Vzz_1e21_V_per_m2": -0.48, "asymmetry": 0.95, "Vzz_axis": "at 51° to its shortest bond (to La)", "isotope": "14N", "quadrupole_coupling_size_MHz": 0.239, "highest_NQR_line_MHz": 0.236}, "N4": {"Vzz_1e21_V_per_m2": -0.31, "asymmetry": 0.96, "Vzz_axis": "at 60° to its shortest bond (to La)", "isotope": "14N", "quadrupole_coupling_size_MHz": 0.153, "highest_NQR_line_MHz": 0.151}, "N5": {"Vzz_1e21_V_per_m2": 0.71, "asymmetry": 0.27, "Vzz_axis": "at 32° to its shortest bond (to Gd)", "isotope": "14N", "quadrupole_coupling_size_MHz": 0.352, "highest_NQR_line_MHz": 0.288}, "N6": {"Vzz_1e21_V_per_m2": 1.02, "asymmetry": 0.16, "Vzz_axis": "at 66° to its shortest bond (to La)", "isotope": "14N", "quadrupole_coupling_size_MHz": 0.502, "highest_NQR_line_MHz": 0.397}}}, "structure": {"cell": {"a": 6.463, "b": 6.374, "c": 6.378, "alpha": 72.17, "beta": 60.88, "gamma": 80.92}, "sites": [["La", "1a", 0, 0, 0], ["La", "1a", 0.0056, 0.4977, 0.4978], ["La", "1a", 0.3397, 0.4984, 0.8306], ["La", "1a", 0.3454, 0.0006, 0.3262], ["La", "1a", 0.6724, -0.0046, 0.6664], ["Gd", "1a", 0.6726, 0.4992, 0.1648], ["N", "1a", 0.3357, 0.2135, 0.6163], ["N", "1a", 0.3509, 0.7068, 0.118], ["N", "1a", 0.6671, 0.2253, 0.9511], ["N", "1a", 0.6674, 0.716, 0.4386], ["N", "1a", 0.9817, 0.7056, 0.8036], ["N", "1a", 0.9967, 0.2155, 0.2842]], "relaxed_in": "r²SCAN", "starting_structure": "a guess, made by putting other elements into another crystal's structure, and relaxing or resizing it with learned potentials"}, "ground_state": {"method": "r²SCAN", "program": "dft", "energy_above_hull_meV_per_atom": 16, "magnetic_order": "ferromagnetic", "kind_of_order_is_decided_in_this_method": false}, "notes_on_the_results": {"notes": ["By Löwdin's projections, N1's p orbital along the axis of Vzz holds 1.37 electrons, and the two across it 1.39 each on average; N2's p orbital along the axis of Vzz holds 1.38 electrons, and the two across it 1.39 each on average; N6's p orbital along the axis of Vzz holds 1.37 electrons, and the two across it 1.39 each on average. These counts move charge from anions to cations, so they compare only between sites with like neighbours, and to about 0.03 electron. In our tests an imbalance of under 0.2 electron followed the gradient poorly.", "Where the asymmetry is near 1, Vzz's sign and axis say little.", "The remaining notes are on the crystal's structure and ground state.", "The crystal's structure is within 0.1 Å of space group Cm.", "The magnetic order is undecided, since the lowest states are too close to rank with confidence.", "At its size, the gap in r²SCAN is typically 20 to 40% too narrow, by our tests, and can be under half the real one."]}, "run_times": {"this_property": ["r²SCAN single point with electric field gradients (12 atoms, 210 k-points, spin-polarised): 83 s on 16 vCPUs (Intel Xeon).", "r²SCAN single point (12 atoms, 210 k-points, spin-polarised): 2.4 min on 16 vCPUs (Intel Xeon).", "Together these used 60 vCPU-minutes."]}}